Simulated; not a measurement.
{"formula": "Na5NpS5", "space_group": "C2/m", "property": "band gap", "method": {"name": "HSE06, without phonons or spin–orbit coupling", "program": "dft", "known_error": "We have no test on such magnets, and in our tests on four magnetic dioxides of actinides HSE06 missed the measured gap by 0.3 eV on average."}, "notes": ["Whether the gap is direct is judged in the zone of the magnetic cell, which is twice as large as the crystal's primitive cell and folds its bands.", "Spin–orbit coupling, which is left out, splits a partly filled f shell, and may change this gap markedly.", "The remaining notes are on the crystal's structure and ground state.", "A partly filled 5f shell has several states in r²SCAN, and a calculation can end in one that is up to 0.1 eV per atom above the lowest, with another gap and another ranking of the magnetic orders.", "The ground state's moments on neptunium are the spins alone, without the orbital moments that spin–orbit coupling brings. The real moments on neptunium, and their order, may be quite different, or they may vanish.", "r²SCAN puts the filled 5f levels of neptunium too high and the empty ones too low, so the real gap may be much wider than r²SCAN's.", "r²SCAN can choose the wrong magnetic order, or give one to a crystal that really has none."], "structure": {"cell": {"a": 13.022, "b": 5.505, "c": 7.863, "beta": 108.57}, "sites": [["Na", "2a", 0, 0, 0], ["Na", "4i", 0.3091, 0, 0.1786], ["Na", "4i", 0.3202, 0, 0.64], ["Np", "2c", 0, 0, 0.5], ["S", "2d", 0, 0.5, 0.5], ["S", "4i", 0.1418, 0, 0.3329], ["S", "4i", 0.1532, 0, 0.8108]], "relaxed_in": "r²SCAN", "starting_structure": "a calculated one from the Open Quantum Materials Database"}, "values": {"band_gap_eV": 1.75, "gap_type": "direct", "least_direct_gap_eV": 1.75, "band_gap_with_spin_orbit_eV": null}, "ground_state": {"method": "r²SCAN", "program": "dft", "energy_above_hull_meV_per_atom": 46, "band_gap_eV": 0.93, "band_gap_with_spin_orbit_eV": 0.7, "magnetic_order": "antiferromagnetic"}, "notes_on_the_results": {"notes": ["HSE06 with spin–orbit coupling isn't set up here for magnets. The change that the coupling makes in r²SCAN would leave a gap of 1.52 eV, but what it does to this partly filled shell there needn't hold in HSE06."]}, "run_times": {"this_property": ["HSE06 single point with band energies, 2 runs (22 atoms, 18 k-points, bands at 7 k-points, spin-polarised): 10 to 15 min each on 32 vCPUs (Intel Xeon).", "PBEsol+U single point, 2 runs (22 atoms, 8 k-points, spin-polarised): 32 s to 1.9 min each on 4 vCPUs (Intel Xeon).", "PBEsol+U search for the lowest filling of the orbitals (22 atoms, 8 k-points, spin-polarised, light settings): 3.1 min on 4 vCPUs (Intel Xeon).", "Together these used 14 vCPU-hours."]}}